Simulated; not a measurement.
{"formula": "Sc3Mg4Ag", "space_group": "P4/mmm", "property": "magnetic ground state among collinear orders", "method": {"name": "r²SCAN", "program": "dft", "known_error": "On metals with no moment on V to Ni or in an f shell in our tests, it told rightly whether a magnet has a net moment or is an antiferromagnet in 4 of 7, gave moments to 7 of 18 that have no magnetic order, and made weak magnets' moments several times too large. Its competing phases and elements may have used any of our builds. Put on one zero, their energies agreed within 0.13 meV per atom in nine of ten, but about one magnetic run in fifty ended in another state."}, "notes": ["The moments are spins alone, and a site's is that within a sphere whose radius is about 0.4 of its atom's shortest bond.", "A label such as Sc1 counts that element's sites, in the structure's order."], "caution": "Some of these results are doubtful; see the notes after them.", "values": {"magnetic_order": "antiferromagnetic", "kind_of_order_is_decided_in_this_method": false, "net_moment_μB_per_formula_unit": 0.0, "site_moments_μB": {"Sc1": [0.28, -0.28], "Sc2": [0.27, -0.27]}, "list_of_orders": [{"order": "the ground state's order (spins opposed in all of the Sc1–Sc2 pairs at 3.69 Å, 1/5 of the Sc2–Sc2 pairs at 6.99 Å and none at 7.37 Å)", "energy_meV_per_magnetic_atom": -0.6}, {"order": "spins opposed in all of the Sc1–Sc2 pairs at 3.69 Å, none of the Sc2–Sc2 pairs at 6.99 Å and none at 7.37 Å", "energy_meV_per_magnetic_atom": 0}, {"order": "spins opposed in 1/5 of the Sc2–Sc2 pairs at 6.99 Å and all at 7.37 Å (0.2 μB on only 2/3 of the Sc)", "energy_meV_per_magnetic_atom": 0.8}]}, "structure": {"cell": {"a": 3.495, "c": 14.37}, "sites": [["Sc", "1a", 0, 0, 0], ["Sc", "2g", 0, 0, 0.2566], ["Mg", "2h", 0.5, 0.5, 0.129], ["Mg", "2h", 0.5, 0.5, 0.3936], ["Ag", "1b", 0, 0, 0.5]], "relaxed_in": "r²SCAN", "starting_structure": "a calculated one from the Alexandria database"}, "ground_state": {"method": "r²SCAN", "program": "dft", "energy_above_hull_meV_per_atom": 25}, "notes_on_the_results": {"notes": ["By their coarse meshes of k-points, the list's energies can be several meV off.", "The magnetic order is undecided, since the lowest states are too close to rank with confidence. One of them has a net moment of 0.4 μB per formula unit, and the values are for another. Spins are parallel out to 3.49 Å, and opposed in all of the Sc1–Sc2 pairs at 3.69 Å and in none of the Sc1–Sc1 pairs at 4.94 Å. The spins form alternating (001) layers, 3.7 to 7.0 Å apart. DFT often gives a metal weak moments that the real one lacks, so this one's may not be real.", "This is the lowest state found from 14 collinear starts. The list's distances and energies, per Sc, are from rougher runs with fewer k-points, on the structure relaxed from parallel spins. With the full k-points, and relaxed only where that promised a gain, this state lies 0.7 meV per Sc below the state that parallel spins led to. Relaxing this order promised next to no gain, so its structure is the one to which the parallel start relaxed. Some spins of a parallel start turned over by themselves, so there is no relaxed parallel state to compare with. One of the rougher runs did end with its spins parallel (0.2 μB on only 1/3 of the Sc), at +11.3 on the list's scale. The list leaves out further states, from +2.9 up."]}}